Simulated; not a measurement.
{"formula": "AgV2(P2O7)2", "space_group": "P-1", "property": "magnetic ground state among collinear orders", "method": {"name": "r²SCAN+U (U = 1 eV on V)", "program": "dft", "known_error": "On oxides and halides with a U in our tests, it told rightly whether a magnet has a net moment or is an antiferromagnet in 158 of 184, missed measured ordered moments by 0.3 μB on average, and gave an order to 10 of 11 that really have none. Its competing phases and elements may have used one too. Put on one zero, their energies agreed within 0.13 meV per atom in nine of ten, but about one magnetic run in fifty ended in another state."}, "notes": ["The moments are spins alone, and a site's is that within a sphere whose radius is about 0.4 of its atom's shortest bond.", "A label such as V1 counts that element's sites, in the structure's order.", "In our tests on oxides, the gap in r²SCAN with a U missed measured ones by 0.5 eV on average, and was about as often too wide as too narrow."], "caution": "Some of these results are doubtful; see the notes after them.", "values": {"magnetic_order": "ferromagnetic", "kind_of_order_is_decided_in_this_method": false, "net_moment_μB_per_formula_unit": 3.0, "magnetisation_T": 0.14, "site_moments_μB": {"V1": 0.85, "V2": 1.51, "O6": -0.03}, "list_of_orders": [{"order": "parallel spins", "energy_meV_per_magnetic_atom": 0}, {"order": "spins opposed in none of the V1–V1 pairs at 4.79 Å, none of the V1–V2 pairs at 5.29 Å, all at 5.58 Å and all of the V1–V1 pairs at 6.89 Å", "energy_meV_per_magnetic_atom": 1.8}, {"order": "spins opposed in all of the V1–V1 pairs at 4.79 Å, none of the V1–V2 pairs at 5.29 Å, none at 5.58 Å and all of the V1–V1 pairs at 6.89 Å", "energy_meV_per_magnetic_atom": 2.7}]}, "structure": {"cell": {"a": 4.79, "b": 6.894, "c": 8.062, "alpha": 90.46, "beta": 93.91, "gamma": 105.08}, "sites": [["Ag", "1a", 0, 0, 0], ["V", "1b", 0, 0, 0.5], ["V", "1e", 0.5, 0.5, 0], ["P", "2i", 0.0044, 0.6227, 0.7518], ["P", "2i", 0.3845, 0.7687, 0.2999], ["O", "2i", 0.0973, 0.7969, 0.6385], ["O", "2i", 0.1577, 0.3248, 0.1034], ["O", "2i", 0.1882, 0.9091, 0.3144], ["O", "2i", 0.2216, 0.5496, 0.3588], ["O", "2i", 0.2543, 0.5387, 0.8077], ["O", "2i", 0.3505, 0.1746, 0.5747], ["O", "2i", 0.4568, 0.7528, 0.1218]], "relaxed_in": "r²SCAN+U (U = 1 eV on V)", "starting_structure": "a guess, made by putting other elements into another crystal's structure, and relaxing or resizing it with learned potentials"}, "ground_state": {"method": "r²SCAN+U", "program": "dft", "energy_above_hull_meV_per_atom": 0}, "notes_on_the_results": {"notes": ["By their coarse meshes of k-points, the list's energies can be several meV off.", "The magnetic order is undecided, since the lowest states are too close to rank with confidence. The values are for one of them.", "This is the lowest state found from 14 collinear starts. The list's distances and energies, per V, are from rougher runs with fewer k-points, on the structure relaxed from parallel spins. In the rougher runs, an opposed order at +3.6 meV per V has a gap in r²SCAN+U that is 0.16 eV wider than parallel spins'. The list leaves out further states, from +3.1 up.", "The electrons with a U may settle in several states, and this is the lowest that a search found in this cell."]}}